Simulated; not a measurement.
{"material": "amorphous Sb₁₈Se₅₃S₂₉", "nominal_atomic_percent": {"S": 29.0, "Sb": 18.0, "Se": 53.0}, "how_its_cells_were_made": "A learned potential (a NEP) cooled 6 melts of about 100 atoms (starting temperature 1200 K) at 0.7 K/ps, under 0.3 GPa, and another, PET-MAD, annealed them. VASP, in r²SCAN+rVV10 without spin, then relaxed each glass's atoms and volume at 0 K. The melts were cooled under a load, which was chosen to bring six trial glasses near their measured densities. So fast a quench leaves more disorder than a real glass has, and the composition may really crystallise or unmix.", "cell": "Number 4 of 6. One cell's values scatter about the glass's.", "atoms_in_the_cell": {"S": 29, "Sb": 18, "Se": 53}, "structure": {"method": "A learned potential's quench, last relaxed in r²SCAN+rVV10 by our DFT code.", "cubic_cell_side_angstrom": 14.243, "positions_angstrom": {"S": [[2.78, 6.52, 6.25], [8.63, 2.15, 13.53], [10.64, 13.85, 4.52], [6.09, 6.96, 5.18], [7.96, 7.11, 11.02], [12.6, 9.87, 5.86], [10.15, 11.29, 1.23], [8.85, 12.87, 10.76], [13.62, 10.28, 0.51], [4.13, 6.3, 2.22], [13.56, 8.66, 13.52], [6.55, 3.55, 3.21], [8.6, 3.93, 8.93], [9.4, 10.89, 4.55], [9.48, 7.93, 6.84], [12.76, 0.98, 0.19], [3.55, 2.93, 2.26], [13.48, 3.51, 11.41], [3.91, 1.41, 13.3], [3.23, 13.97, 0.05], [8.12, 11.73, 12.3], [10.5, 11.86, 10.06], [4.14, 9.9, 5.36], [12.34, 4.6, 7.3], [14.14, 12.76, 11.96], [10.17, 2.54, 2.49], [13.33, 11.54, 8.84], [2.86, 10.93, 12.78], [2.99, 11.56, 2.39]], "Sb": [[6.34, 9.19, 4.03], [12.49, 13.42, 10.29], [10.16, 12.16, 6.53], [13.95, 13.58, 6.79], [3.71, 0.54, 2.97], [4.85, 8.19, 6.94], [3.91, 4.61, 5.17], [5.03, 12.23, 12.86], [0.46, 10.66, 10.76], [1.44, 5.91, 8.33], [6.56, 12.94, 4.87], [2.1, 1.53, 11.63], [10.62, 8.76, 4.71], [8.68, 4.69, 2.59], [12.52, 8.34, 7.77], [2.93, 1.35, 7.91], [7.68, 2.76, 5.2], [8.63, 9.4, 0.52]], "Se": [[6.55, 10.77, 1.13], [0.87, 3.53, 12.89], [9.19, 4.93, 5.11], [8.47, 7.84, 2.65], [6.45, 5.43, 13.82], [12.58, 9.35, 11.65], [7.98, 13.55, 6.96], [11.94, 10.26, 2.0], [6.5, 10.48, 11.39], [7.81, 0.06, 3.04], [0.84, 8.45, 8.36], [11.66, 5.38, 9.22], [2.92, 6.08, 0.45], [11.7, 5.67, 1.87], [4.36, 4.74, 13.24], [2.0, 3.09, 6.2], [3.27, 8.8, 12.47], [5.67, 3.51, 7.07], [14.23, 13.91, 1.16], [12.84, 6.39, 6.01], [10.03, 7.13, 11.7], [5.88, 14.18, 1.66], [5.15, 8.36, 1.68], [12.03, 3.62, 3.02], [6.62, 7.57, 12.73], [11.1, 1.46, 5.52], [5.05, 0.82, 5.28], [3.45, 6.29, 10.03], [4.5, 13.74, 10.66], [0.31, 7.02, 2.69], [8.8, 9.7, 7.96], [6.7, 10.18, 6.93], [7.2, 1.92, 11.84], [2.62, 11.43, 8.21], [4.72, 12.22, 8.85], [13.52, 5.65, 10.68], [1.76, 8.52, 3.74], [3.91, 8.59, 10.12], [11.35, 13.95, 13.26], [3.31, 3.05, 9.91], [0.39, 1.09, 8.54], [0.8, 4.85, 3.71], [11.16, 0.97, 7.74], [2.76, 9.58, 1.8], [1.35, 3.2, 2.13], [0.04, 0.89, 4.6], [11.97, 4.84, 13.89], [9.26, 0.16, 0.01], [8.33, 1.87, 9.8], [6.7, 4.95, 8.7], [13.53, 13.29, 3.33], [9.96, 4.95, 12.8], [2.06, 12.62, 6.22]]}}, "density": {"method": "The volume that VASP's r²SCAN+rVV10 gave after the learned potential's quench.", "known_error": "It was about 4% under the measured density in 32 chalcogenide glasses and films.", "g_per_cm3": 4.2}, "thermal_conductivity": {"method": "Calculated by the harmonic theory of Allen and Feldman, in r²SCAN+rVV10 without spin, by our plane-wave PAW DFT code. That relaxed the cell's atoms again at its volume, to 0.003 eV/Å, and found its force constants by perturbation theory, at 300 eV and Γ. They were interpolated to 4×4×4 wavevectors. The long-ranged forces of the Born charges are left out in this cell, where the filled and empty levels at that k-point, which may be a defect's, lie within 0.5 eV, and the levels there are smeared by 0.05 eV. A mode's diffusivity sums its couplings to the others by the heat flux, and we gave that sum's delta function a Gaussian's standard deviation of 0.38 meV, which is four spacings of the lower half of the modes. The modes have Bose–Einstein statistics, and the structure is frozen at every temperature. Anharmonicity, the long free paths of sound waves, any electrons' heat and a film's interfaces are left out.", "known_error": "It usually reads low, and it failed its check on changes. For about 35 chalcogenide glasses and films at room temperature, it gave a median of about 0.75 of the measured value, and 0.6 to 1.15 for eight in ten. Most bulk selenides read about 0.7, as did Ge₂Sb₂Te₅, the best-measured film, while one laboratory's films and two Te-rich glasses mostly read high. It followed the changes among bulk Ge–Ga–Se glasses, but among like tellurides it did worse than assuming none. Other temperatures are unchecked, and many such glasses soften or crystallise below 600 K.", "cautions": ["Some of these results are doubtful; see the notes after them."], "at_300_k_w_per_m_k": 0.142, "along_x_y_and_z_at_300_k_w_per_m_k": [0.146, 0.133, 0.147], "by_temperature_w_per_m_k": {"100 K": 0.131, "150 K": 0.137, "200 K": 0.14, "250 K": 0.141, "300 K": 0.142, "400 K": 0.143, "500 K": 0.143, "600 K": 0.143}, "notes_on_the_results": {"cautions": ["In this cell, some interpolated modes away from Γ are imaginary, and are left out."]}}, "run_times": ["r²SCAN+rVV10 relaxation, perturbation theory and Allen–Feldman sums in our DFT code (100 atoms): 830 s on 16 vCPUs (AMD EPYC)."]}